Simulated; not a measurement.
{"formula": "CsK2CaBr5", "space_group": "Immm", "property": "effective masses", "method": {"name": "r²SCAN+rVV10 without spin–orbit coupling or phonons, as the bare bands' conductivity masses, averaged over each edge's carriers at 300 K", "program": "The DFT code and BoltzTraP2 26.3.1", "known_error": "In our tests against HSE06 with spin–orbit coupling, r²SCAN's mean masses were 8% off for the electrons of 12 semiconductors and 13% off for the holes of nine, which were mostly too light."}, "notes": ["A carrier's mass is the harmonic mean over directions.", "The distance to the next band is the least at one k-point, among the states within 0.1 eV of the edge.", "Values are capped at 50 mₑ. A heavier mass is only rough, and the interpolation's noise can make it far too light.", "Coordinates of k are in the reciprocal axes of the conventional cell.", "The remaining notes are on the crystal's structure and ground state.", "The gap of a halide in r²SCAN+rVV10 is typically 25 to 35% too narrow, by our tests."], "structure": {"cell": {"a": 5.466, "b": 7.892, "c": 15.676}, "sites": [["Cs", "2a", 0, 0, 0], ["K", "4j", 0.5, 0, 0.2939], ["Ca", "2c", 0.5, 0.5, 0], ["Br", "2d", 0.5, 0, 0.5], ["Br", "8l", 0, 0.2481, 0.3665]], "relaxed_in": "r²SCAN+rVV10", "starting_structure": "a calculated one from the Alexandria database"}, "values": {"electron_mass_mₑ": 0.41, "electron_masses_by_direction_mₑ": {"along c": 0.39, "along a": 0.4, "along b": 0.44}, "electron_density_of_states_mass_mₑ": 0.4, "effective_density_of_conduction_states_at_300_K_per_cm3": 6.4e+18, "conduction_bottom_at": "Γ", "distance_to_the_next_conduction_band_eV": 0.78, "hole_mass_mₑ": 1.9, "hole_masses_by_direction_mₑ": {"along b": 0.68, "along c": 22, "along a": "over 50"}, "hole_density_of_states_mass_mₑ": 7.4, "effective_density_of_valence_states_at_300_K_per_cm3": 5.1e+20, "valence_top_at": "zone-boundary point k = (0, 0, 1)", "distance_to_the_next_valence_band_eV": 0.0}, "ground_state": {"method": "r²SCAN+rVV10", "program": "dft", "energy_above_hull_meV_per_atom": 38, "magnetic_order": "none"}, "notes_on_the_results": {"notes": ["Holes, whose edge lies at the zone-boundary point k = (0, 0, 1): 0.68 mₑ along b, 22.0 along c and 67 along a, with a harmonic mean of 1.95. Their density-of-states mass, with all bands and valleys, is 7.41 mₑ. At the edge's own wavevector, the next band lies 0.03 eV lower. Among the states within 0.1 eV of the edge, that vertical distance falls to zero."]}, "run_times": {"this_property": ["r²SCAN+rVV10 single point with band energies, 3 runs (9 atoms, 24 k-points): from 11 s (bands at 1 k-point) to 17 s (bands at 34 k-points) on 4 vCPUs (Intel Xeon), summing to 41 s.", "r²SCAN+rVV10 single point with band energies, 4 runs (9 atoms, 24 k-points): from 5 s (bands at 251 k-points) to 18 s (bands at 320 k-points) on 16 vCPUs, summing to 46 s.", "BoltzTraP2, band interpolation and Boltzmann transport (9 atoms, 5 bands, 481 irreducible k-points): 9 s on 4 vCPUs (AMD EPYC).", "Together these used 16 vCPU-minutes."]}}